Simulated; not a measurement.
{"formula": "Sc3MnGa3Si2", "space_group": "P-62m", "property": "magnetic ground state among collinear orders", "method": {"name": "r²SCAN", "program": "dft", "known_error": "On metals of V to Ni other than oxides and halides in our tests, it told rightly whether a magnet has a net moment or is an antiferromagnet in 82 of 96, made strong magnets' net moments 14% too large on average, and gave moments to 13 of 22 that have no magnetic order. Its competing phases and elements may have used any of our builds. Put on one zero, their energies agreed within 0.13 meV per atom in nine of ten, but about one magnetic run in fifty ended in another state."}, "notes": ["The moments are spins alone, and a site's is that within a sphere whose radius is about 0.4 of its atom's shortest bond.", "Plain r²SCAN's moments in the antiferromagnetic metals that we tested were about right where the measured ones are large, but 1 to 2 μB too high where those are about 2 μB or less. Plain r²SCAN also gives moments, small or large, to many metals that have no magnetic order."], "caution": "Some of these results are doubtful; see the notes after them.", "structure": {"cell": {"a": 6.641, "c": 3.969}, "sites": [["Sc", "3f", 0.4191, 0, 0], ["Mn", "1a", 0, 0, 0], ["Ga", "3g", 0.7527, 0, 0.5], ["Si", "2d", "1/3", "2/3", 0.5]], "relaxed_in": "r²SCAN", "starting_structure": "a calculated one from the Alexandria database"}, "values": {"magnetic_order": "antiferromagnetic", "kind_of_order_is_decided_in_this_method": true, "net_moment_μB_per_formula_unit": 0.0, "site_moments_μB": {"Sc": [0.04, -0.04], "Mn": [3.11, -3.11]}, "list_of_orders": [{"order": "the ground state's order (spins opposed in all of the Mn–Mn pairs at 3.99 Å and none at 6.60 Å)", "energy_meV_per_magnetic_atom": -153}, {"order": "spins opposed in all of the Mn–Mn pairs at 3.99 Å and 2/3 at 6.60 Å", "energy_meV_per_magnetic_atom": -129}, {"order": "spins opposed in none of the Mn–Mn pairs at 3.99 Å and 2/3 at 6.60 Å", "energy_meV_per_magnetic_atom": -12.3}, {"order": "parallel spins", "energy_meV_per_magnetic_atom": 0}]}, "ground_state": {"method": "r²SCAN", "program": "dft", "energy_above_hull_meV_per_atom": 56}, "notes_on_the_results": {"notes": ["By their coarse meshes of k-points, the list's energies can be several meV off.", "Spins are opposed in all of the Mn–Mn pairs at 3.97 Å. The spins form alternating (001) layers, 4.0 Å apart.", "This is the lowest state found from five collinear starts. The list's distances and energies, per Mn, are from rougher runs with fewer k-points, on the structure relaxed from parallel spins. With the two compared states relaxed and with the full k-points, this state lies 167 meV per Mn below parallel spins. The list leaves out the state without moments, which lies at +824."]}}